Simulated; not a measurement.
{"formula": "RbCoUN3", "space_group": "P2_1/m", "property": "magnetic ground state among collinear orders", "method": {"name": "r²SCAN", "program": "dft", "known_error": "On insulators without a U in our tests, it told rightly whether a magnet has a net moment or is an antiferromagnet in 124 of 135, missed measured ordered moments by 0.4 μB on average, and gave an order to 9 of 22 that really have none. Its competing phases and elements may have used any of our builds. Put on one zero, their energies agreed within 0.13 meV per atom in nine of ten, but about one magnetic run in fifty ended in another state."}, "notes": ["The moments are spins alone, and a site's is that within a sphere whose radius is about 0.4 of its atom's shortest bond.", "A label such as N3 counts that element's sites, in the structure's order.", "The values with spin–orbit coupling rest on a further run, with no atom moved and the spins started along c. All the others leave it out.", "In our tests against measurement, r²SCAN bound U₂N₃ too strongly, by 0.12 to 0.15 eV per atom, though it had UN's formation energy right.", "r²SCAN puts the magnetic metals Cr, Fe and Co too low in energy beside many of their compounds, so this crystal's energy above the hull may be too high."], "caution": "Some of these results are doubtful; see the notes after them.", "values": {"magnetic_order": "antiferromagnetic", "kind_of_order_is_decided_in_this_method": true, "net_moment_μB_per_formula_unit": 0.0, "site_moments_μB": {"Co": [1.63, -1.63], "U": [0.12, -0.12], "N3": [0.1, -0.1]}, "with_spin_orbit": {"sizes_of_spin_moments_μB": {"Co": 1.62}}, "without_it_on_the_same_k_points": {"sizes_of_spin_moments_μB": {"Co": 1.62}}, "list_of_orders": [{"order": "the ground state's order (spins opposed in half of the Co–Co pairs at 2.42 Å, all at 3.50 Å, half at 7.20 Å and half at 7.64 Å)", "energy_meV_per_magnetic_atom": -101}, {"order": "parallel spins (1.3 μB on Co)", "energy_meV_per_magnetic_atom": 0}, {"order": "spins opposed in none of the Co–Co pairs at 2.42 Å, none at 3.50 Å, none at 7.20 Å and all at 7.64 Å (1.2 μB on Co)", "energy_meV_per_magnetic_atom": 0.6}, {"order": "spins opposed in none of the Co–Co pairs at 2.42 Å, none at 3.50 Å, all at 7.20 Å and none at 7.64 Å (1.2 μB on Co)", "energy_meV_per_magnetic_atom": 0.8}, {"order": "spins opposed in all of the Co–Co pairs at 2.42 Å, none at 3.50 Å, none at 7.20 Å and none at 7.64 Å (0.9 to 1.6 μB on Co)", "energy_meV_per_magnetic_atom": 79}]}, "structure": {"cell": {"a": 7.886, "b": 3.495, "c": 8.179, "beta": 108.72}, "sites": [["Rb", "2e", 0.2095, 0.25, 0.2413], ["Co", "2e", 0.0729, 0.25, 0.6008], ["U", "2e", 0.6728, 0.25, 0.1518], ["N", "2e", 0.1678, 0.25, 0.8551], ["N", "2e", 0.5112, 0.25, 0.8704], ["N", "2e", 0.8431, 0.25, 0.4341]], "relaxed_in": "r²SCAN", "starting_structure": "a calculated one from the Alexandria database"}, "ground_state": {"method": "r²SCAN", "program": "dft", "energy_above_hull_meV_per_atom": 55}, "notes_on_the_results": {"notes": ["By their coarse meshes of k-points, the list's energies can be several meV off.", "Spins are opposed in half of the Co–Co pairs at 2.42 Å and in all at 3.50 Å. The spins form alternating (012) layers, 2.6 Å apart.", "This is the lowest state found from 24 collinear starts. The list's distances and energies, per Co, are from rougher runs with fewer k-points, on one structure close to the final one. With the two compared states relaxed and with the full k-points, this state lies 85 meV per Co below parallel spins. The list leaves out further states, from +79 up. In the list, the states at 0, +0.6, +0.8 and +79 are metals.", "Without a U, the gap in r²SCAN of a compound with moments on an open d shell can be several times too narrow."]}}